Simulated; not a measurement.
{"formula": "NaBi2NbO6", "space_group": "P2_1/c", "property": "orbital make-up of the electronic states", "method": {"name": "r²SCAN, with Löwdin's projections of the states", "program": "our DFT code", "known_error": "In our tests on 61 crystals, our DFT code and VASP agreed within 0.05 eV on a centre and 1 point on a share nine times in ten, but another choice of orbitals often changes a share by 10 to 60% of itself, and typically moves a centre by 0.1 eV, or by 0.3 for an early metal's d and 0.7 for a metal's p."}, "notes": ["Our DFT code projects the states on free atoms' orbitals, made orthogonal by Löwdin's method, and our own script averages over energy, so counts and shares are approximate.", "A shell's centre is the mean energy of the middle 80% of its filled states, over all its element's atoms, and its marks are the means around their 10% and 90% points. Its count includes its share of the bonds, so a formally empty shell has one too.", "What a shell has below the lowest energy that is counted, as in the 2s bands of N, O and F, is left out, so its count can be short.", "Energies are from the valence-band top, and states are counted down to −12 eV, or −17 for Bi 6s. A shell may have gaps between its marks, so its centre is a mean and needn't be a level. Weight in a distant band can pull a mark far out, and the centre too.", "The shares of the highest filled and the lowest empty state are means over any states that are degenerate with them. Those within 0.3 eV can differ, since a flatter band nearby can outweigh that state.", "The rest of the states lies in shells that aren't named, such as most elements' outer s, or in no orbital, as between the atoms. Most metals' empty p shells aren't projected on, so their neighbours' counts and shares take in part of that weight.", "These states are calculated without spin–orbit coupling, which would split Bi 6p.", "The remaining notes are on the crystal's structure and ground state.", "With spin–orbit coupling a gap in r²SCAN is usually too narrow, so it needn't be nearer the real one than the gap without."], "values": {"filled_shells": {"Bi 6s": {"electrons_per_atom": 1.8, "centre_eV": -8.08, "lower_mark_eV": -9.9, "upper_mark_eV": -0.7}, "Bi 6p": {"electrons_per_atom": 1.3, "centre_eV": -3.83, "lower_mark_eV": -5.1, "upper_mark_eV": -1.6}, "Nb 4d": {"electrons_per_atom": 2.5, "centre_eV": -4.04, "lower_mark_eV": -5.8, "upper_mark_eV": -1.8}, "O 2p": {"electrons_per_atom": 5.0, "centre_eV": -2.6, "lower_mark_eV": -4.9, "upper_mark_eV": -1.0}}, "shares_within_0.3_eV_of_the_valence_band_top_percent": {"O 2p": 74, "Bi 6s": 17, "Bi 6p": 4, "Nb 4d": 3, "the rest": 2}, "shares_within_0.3_eV_of_the_conduction_band_bottom_percent": {"Nb 4d": 56, "Bi 6p": 26, "O 2p": 11, "the rest": 6}, "shares_of_the_highest_filled_state_percent": {"O 2p": 76, "Bi 6s": 19, "Bi 6p": 3, "the rest": 2}, "shares_of_the_lowest_empty_state_percent": {"Nb 4d": 56, "Bi 6p": 31, "O 2p": 7, "Bi 6s": 1, "the rest": 5}}, "structure": {"cell": {"a": 5.6, "b": 6.078, "c": 9.68, "beta": 123.29}, "sites": [["Na", "2a", 0, 0, 0], ["Bi", "4e", 0.235, 0.0412, 0.7474], ["Nb", "2d", 0.5, 0, 0.5], ["O", "4e", 0.141, 0.154, 0.4436], ["O", "4e", 0.2921, 0.7136, 0.428], ["O", "4e", 0.4134, 0.0583, 0.2726]], "relaxed_in": "r²SCAN", "starting_structure": "a calculated one from the Alexandria database"}, "ground_state": {"method": "r²SCAN", "program": "our DFT code", "energy_above_hull_meV_per_atom": 37, "magnetic_order": "none"}, "notes_on_the_results": {"notes": ["The remaining notes are on the crystal's structure and ground state.", "Without spin–orbit coupling, a wide gap in r²SCAN of an oxide of Bi is typically within about 10% of the measured edge of absorption."]}, "run_times": {"this_property": ["Our DFT code, r²SCAN single point with density of states (20 atoms, 60 k-points, 630-point k-mesh for the density of states): 33 s on 16 vCPUs (Intel Xeon)."]}}